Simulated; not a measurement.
{"series": "The size of Ge on a site of Ta in metals", "what_changes": "the host", "about": "These values are gathered from the members' own records, and the series may have further members that aren't given here. A pair of members is compared in the methods that have both. The methods disagree on it if two put it in opposite orders, each by more than any stated margin, and it's otherwise too close to tell if one is within that margin. Signs are counted likewise. A percentage is null where the mean size is within the margin. Agreement between methods doesn't show that they're right.", "quantities": [{"quantity": "the relaxation volume, in Å³", "methods_and_checks": ["Plane-wave PAW DFT, from supercells' stresses, with each method on its own lattice. On about 4×4×4 k-points the main method (PBEsol, or RPBE in Fe, Co and Ni) missed 63 measured volumes of solutes and vacancies in elemental metals by just over 25% of their mean size on average, with every clear sign right, which narrowly fails a mark that was set beforehand. It was worst in iron and for both vacancies that were checked, whose contractions came out about twice the measured ones. No compound was checked. The series' departures from straight lines depend on the k-mesh, and are unsure."], "members": [{"member": "WC-type TaN", "PBEsol": 0.9, "r²SCAN": 0.9, "RPBE": 1.5}, {"member": "rock-salt TaC", "PBEsol": 0.3, "r²SCAN": 0.3, "RPBE": 0.7}], "agreement": {"margin": 0.7, "all methods": {"on_each_member's_sign": {"agree": 1, "disagree": 0, "too_close_to_tell": 1}, "on_each_pair's_order": {"agree": 0, "disagree": 0, "too_close_to_tell": 1}}, "r²SCAN against PBEsol": {"on_each_member's_sign": {"agree": 1, "disagree": 0, "too_close_to_tell": 1}, "on_each_pair's_order": {"agree": 0, "disagree": 0, "too_close_to_tell": 1}, "mean_difference": 0.0, "mean_absolute_difference_as_percent_of_the_mean_size": null, "mean_absolute_difference_in_changes_between_members_as_percent_of_their_mean_size": null}, "RPBE against PBEsol": {"on_each_member's_sign": {"agree": 1, "disagree": 0, "too_close_to_tell": 1}, "on_each_pair's_order": {"agree": 0, "disagree": 0, "too_close_to_tell": 1}, "mean_difference": 0.5, "mean_absolute_difference_as_percent_of_the_mean_size": null, "mean_absolute_difference_in_changes_between_members_as_percent_of_their_mean_size": null}}}]}